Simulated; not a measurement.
{"formula": "In2SnTe", "space_group": "I-42d", "property": "piezoelectric response", "method": {"name": "r²SCAN+rVV10, from the Berry phases and stresses of strained cells, the Born charges and the vibrations at Γ, at 0 K, with the response to a field in r²SCAN", "program": "dft", "known_error": "In our tests of r²SCAN on three crystals like wurtzite, d₃₃ was 2 to 20% from the measured one, and a soft crystal's coefficients, or those whose electrons' and atoms' parts largely cancel, can be much further off."}, "notes": ["The coefficients are the independent ones of one domain, in Voigt's notation, with x along a and y in the plane of a and b. e is for a held strain, and d for a free crystal.", "The values leave out spin–orbit coupling.", "The remaining notes are on the crystal's structure and ground state.", "With spin–orbit coupling a gap in r²SCAN+rVV10 is usually too narrow, so it needn't be nearer the real one than the gap without."], "caution": "Some of these results are doubtful; see the notes after them.", "structure": {"cell": {"a": 6.566, "c": 13.314}, "sites": [["In", "8d", 0.2298, 0.25, 0.125], ["Sn", "4a", 0, 0, 0], ["Te", "4b", 0, 0, 0.5]], "relaxed_in": "r²SCAN+rVV10", "starting_structure": "a calculated one from the Alexandria database"}, "values": {"largest_longitudinal_e_C_per_m2": null, "largest_longitudinal_d_pC_per_N": null, "largest_shear_d_pC_per_N": null, "size_of_hydrostatic_d_pC_per_N": null, "largest_longitudinal_g_mV_m_per_N": null, "largest_thickness_coupling_k2_percent": null, "largest_shear_thickness_coupling_k2_percent": null, "largest_clamped_film_e31f_C_per_m2": null, "largest_harvesting_figure_GPa": null, "e_C_per_m2": null, "d_pC_per_N": null}, "ground_state": {"method": "r²SCAN+rVV10", "program": "dft", "energy_above_hull_meV_per_atom": 21, "magnetic_order": "none"}, "notes_on_the_results": {"notes": ["The numbers that follow are only as calculated, and are too unsure to count as results. In r²SCAN+rVV10 the least direct gap is only 0.12 eV, which is too small for us to rely on the response to a field.", "Piezoelectric stress coefficients, with x along a and y in the plane of a and b: e₁₄ = 0.27 and e₃₆ = 0.26 C/m². Strain coefficients, for a free crystal, as calculated but too unsure to count: d₁₄ = 12.1 and d₃₆ = 11.0 pC/N.", "Elastic constants, with the atoms free and no field: C₁₁ = 52.4, C₁₂ = 32.8, C₁₃ = 31.1, C₃₃ = 55.1, C₄₄ = 22.3 and C₆₆ = 23.9 GPa.", "The longitudinal e is largest in size along (x, y, z) = (0.58, 0.58, 0.58), at +0.31 C/m². Of that, +0.92 comes from the electrons with the atoms held, and −0.61 from the atoms' shifts.", "A plate's most nearly longitudinal thickness vibration has a coupling k² of up to 0.8%, with the plate's normal along (x, y, z) = (0.58, 0.58, 0.57). Along it, the static permittivity with the cell held is 19.7, and the stiffness against stretching is 69 GPa. A shear thickness vibration's k² is up to 1.9%, with the normal along the lattice's [110].", "In a film that its substrate holds in the plane, the transverse coefficient e₃₁,f, which is the charge on its faces for a stretch in the plane, is up to 0.27 C/m² in size, with the film's normal along a. The harvesting figure e₃₁,f²/ε is up to 0.4 GPa, with the normal along a, where the film's relative permittivity is 18.8.", "In size, the largest longitudinal d is 6.8 pC/N, along (x, y, z) = (0.58, 0.58, 0.58). The largest voltage coefficient g of a plate with electrodes on its faces, which is d over the free crystal's permittivity, both along its normal, is 38.1 mV m/N, along (x, y, z) = (0.58, 0.58, 0.56). The largest shear coefficient of any cut is 12.1 pC/N in size, with the field along a, and the shear in the plane normal to the field. The crystal isn't polar, so an equal pressure on all sides gives no polarisation.", "The electrons' and the atoms' parts largely cancel, so e and the figures that follow from it are rough.", "The remaining notes are on the crystal's structure and ground state.", "In r²SCAN+rVV10, a gap as narrow as this crystal's is often half the real one, or less."]}, "run_times": {"this_property": ["r²SCAN+rVV10 finite-difference Γ-point phonons with their ground state (8 atoms, 147 k-points): 5.0 min on 16 vCPUs (AMD EPYC).", "r²SCAN DFPT permittivity and Born charges with their ground state (8 atoms, 147 k-points, 2,240-point k-mesh for the field's response in a reduced basis): 8.5 min on 16 vCPUs (AMD EPYC).", "r²SCAN+rVV10 single point with Berry-phase polarisation (8 atoms, 7×7×7 k-mesh): 2.4 min on 4 vCPUs (Intel Xeon).", "r²SCAN+rVV10 single point with Berry-phase polarisation, 4 runs (8 atoms, 7×7×7 k-mesh): 47 to 82 s each on 16 vCPUs, summing to 4.5 min.", "Together these used 4.9 vCPU-hours."]}}